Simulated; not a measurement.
{"formula": "ScRh2Si3", "space_group": "I4/mmm", "property": "orbital make-up of the electronic states", "method": {"name": "r²SCAN, with Löwdin's projections of the states", "program": "our DFT code", "known_error": "In our tests on 61 crystals, our DFT code and VASP agreed within 0.05 eV on a centre and 1 point on a share nine times in ten, but another choice of orbitals often changes a share by 10 to 60% of itself, and typically moves a centre by 0.1 eV, or by 0.3 for an early metal's d and 0.7 for a metal's p."}, "notes": ["Our DFT code projects the states on free atoms' orbitals, made orthogonal by Löwdin's method, and our own script averages over energy, so counts and shares are approximate.", "A shell's centre is the mean energy of the middle 80% of its filled states, over all its element's atoms, and its marks are the means around their 10% and 90% points. Its count includes its share of the bonds, so a formally empty shell has one too.", "Energies are from the Fermi level, and states are counted down to −12 eV, or −17 for Sc 3d and Si 3p. A shell may have gaps between its marks, so its centre is a mean and needn't be a level. Weight in a distant band can pull a mark far out, and the centre too.", "Densities of states are of both spins, and are converged to about 5%, except beside narrow peaks and in dips. Those at the Fermi level are averaged over about 0.1 eV, so beside a steep edge they take in its tail.", "The rest of the states lies in shells that aren't named, such as most elements' outer s, or in no orbital, as between the atoms. Most metals' empty p shells aren't projected on, so their neighbours' counts and shares take in part of that weight.", "The d shell of Sc is wide enough to take in part of the neighbours' states, so its weight in the filled states and at the Fermi level can be too high."], "values": {"filled_shells": {"Sc 3d": {"electrons_per_atom": 1.7, "centre_eV": -2.04, "lower_mark_eV": -6.4, "upper_mark_eV": -0.2}, "Rh 4d": {"electrons_per_atom": 8.4, "centre_eV": -3.45, "lower_mark_eV": -5.7, "upper_mark_eV": -1.4}, "Si 3p": {"electrons_per_atom": 2.8, "centre_eV": -3.81, "lower_mark_eV": -7.4, "upper_mark_eV": -0.7}}, "states_at_the_fermi_level_per_eV_per_atom": 0.38, "mean_states_per_eV_per_atom_in_ranges_from_the_fermi_level": {"−1.5 to 0 eV": 0.54, "−0.3 to 0 eV": 0.52, "0 to 0.3 eV": 0.31, "0 to 1.5 eV": 0.39}, "shares_at_the_fermi_level_percent": {"Si 3p": 34, "Sc 3d": 34, "Rh 4d": 23, "the rest": 9}, "states_at_the_fermi_level_per_eV_per_atom_of_its_element": {"Sc 3d": 0.76, "Rh 4d": 0.26, "Si 3p": 0.26}}, "structure": {"cell": {"a": 3.999, "c": 23.865}, "sites": [["Sc", "4e", 0, 0, 0.1472], ["Rh", "4d", 0, 0.5, 0.25], ["Rh", "4e", 0, 0, 0.4004], ["Si", "4e", 0, 0, 0.3036], ["Si", "8g", 0, 0.5, 0.0491]], "relaxed_in": "r²SCAN", "starting_structure": "a calculated one from the Alexandria database"}, "ground_state": {"method": "r²SCAN", "program": "our DFT code", "energy_above_hull_meV_per_atom": 75, "magnetic_order": "none"}, "notes_on_the_results": {"notes": ["Within 1.5 eV of the Fermi level the density of states, per eV and atom and averaged over about 0.1 eV, is highest (0.74) at −1.45 eV. Within 1.5 eV of the Fermi level it is lowest (0.29) at +0.15 eV."]}, "run_times": {"this_property": ["Our DFT code, r²SCAN single point with density of states (12 atoms, 9×9×9 k-mesh, 17×17×17 k-mesh for the density of states): 43 s on 16 vCPUs (Intel Xeon)."]}}